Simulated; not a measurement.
{"formula": "Ba3V2O8", "space_group": "R-3m", "property": "point defect", "of": {"defect": "F on O's site", "site": ["O", "6c", 0, 0, 0.3276]}, "method": {"name": "HSE06 supercell at one k-point, with the atoms held where r²SCAN left them after a search in PBEsol, and corrected for its size", "program": "VASP 6.6.1, with our DFT code for the band gap and the permittivities, and pydefect 0.10.1 for the correction", "known_error": "Twenty donors' levels were 0.13 eV from measured ones on average, but the eight deeper than 0.1 eV were 0.3 off and the worst 1.2."}, "notes": ["Only the nearest neighbours are listed, so longer bonds may be left out.", "In such a compound of V, HSE06's gap may be too wide as well as too narrow, and the levels' depths err with it.", "The remaining notes are on the crystal's structure and ground state.", "In our tests on thirteen oxides of pentavalent V, the gap in r²SCAN was from 13% narrower than the measured one to 30% wider, and more often wider."], "structure": {"cell": {"a": 5.79, "c": 21.344}, "sites": [["Ba", "3a", 0, 0, 0], ["Ba", "6c", 0, 0, 0.2051], ["V", "6c", 0, 0, 0.4072], ["O", "6c", 0, 0, 0.3276], ["O", "18h", 0.161, 0.839, 0.5657]], "relaxed_in": "r²SCAN", "starting_structure": "a measured one from the Crystallography Open Database"}, "values": {"host_band_gap_eV": 5.38, "stable_charges": [1, 0], "transition_levels": [{"charges": "+1/0", "above_valence_band_eV": 3.59, "below_conduction_band_eV": 1.8}]}, "ground_state": {"method": "r²SCAN", "program": "our DFT code", "energy_above_hull_meV_per_atom": 0, "magnetic_order": "none"}, "notes_on_the_results": {"notes": ["Charges from +1 to −1 were calculated, in a supercell of 52 atoms whose images lie 9.8 Å apart. There, at one mean-value k-point, away from Γ, VASP relaxed ten defect structures with PBEsol, and then, with r²SCAN, the best at each charge that the defect held. A relaxation stops, often at its first step in the second functional, once it is predicted to gain under 4 meV more in the first or 8 meV in the second, and that gain is counted. One that runs out of steps may have up to 50 meV left. The size correction (after Kumagai and Oba) uses a static permittivity of 10 to 24 by axis. Of two sites it is on the one that is lowest at a charge of +1, by 0.18 eV in PBEsol. Its other charges were started only there, and on another site its levels may differ.", "VASP then ran HSE06 on three of the defect's structures and on the perfect cell, with the atoms held. Those are the states that were stable in r²SCAN or might become so, and the hybrid hasn't tested any other charge. The valence-band top is the perfect cell's highest level, moved by r²SCAN's step from its k-point to the true top, and the gap of 5.4 eV is HSE06's by our DFT code.", "As the Fermi level rises through the gap, the defect's charge goes from +1 to 0. (+1/0) lies 3.59 eV above the valence-band top and 1.80 eV below the conduction-band bottom. No negative state was found to be stable in the gap.", "Counting from the valence-band top, the study from r²SCAN's energies, in the same gap, has (+1/0) at 3.93 eV.", "At a charge of +1, it has 1 V at 1.82 Å and 1 Ba at 2.61 Å, where O had 1 V at 1.70 Å and 1 Ba at 2.62 Å. At a charge of 0, with one unpaired electron and 96% of the atoms' spin on one V, it has 1 V at 1.92 Å and 1 Ba at 2.63 Å, where O had 1 V at 1.70 Å and 1 Ba at 2.62 Å, and lies 0.5 Å off the site."]}, "run_times": {"this_property": ["Our DFT code, r²SCAN single point (13 atoms, 4×4×4 k-mesh): 16 s on 4 vCPUs (Intel Xeon Platinum 8488C).", "Our DFT code, HSE06 single point with band energies (13 atoms, 25 k-points, bands at 3 k-points): 24 s on 16 vCPUs (AMD EPYC).", "Our DFT code, r²SCAN single point with band energies (13 atoms, 108 k-points, bands at 4 k-points): 6 s on 4 vCPUs (AMD EPYC).", "Our DFT code, r²SCAN DFPT Γ-point phonons, permittivity and Born charges with their ground state (13 atoms, 4×4×4 k-mesh, 4×4×4 k-mesh for the density and further k-points of its own for the field's response): 41 s on 4 vCPUs (AMD EPYC 9R45).", "pydefect, finite-size charge corrections, 11 runs: 2 to 3 s each on 4 vCPUs (Intel Xeon), summing to 25 s.", "Its runs, timed or not, include those on the perfect crystal, and the semilocal search for the defect's structures."]}}